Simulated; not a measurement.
{"property": "formation energy and charge levels of a defect in a 2D semiconductor or insulator", "host": "monolayer MoTe₂ (2H)", "formula": "MoTe2", "defect": "the atoms of NO on a site of Te", "symbol": "NO_Te", "series": ["Groups on a site of Te, in monolayer MoTe₂, with what is put in changing", "Monolayers with NO on the site of an anion, with the host changing"], "method": "Plane-wave PAW DFT in our DFT code, on a free-standing monolayer that repeats only in its plane, with no symmetry and no vibrations. r²SCAN+rVV10 made 103 rough relaxations in a cell of 36 sites at one k-point, from different sites, remade bonds, random moves and net spins, and from the lowest neutral shapes among 120 relaxations in the learned potential PET-MAD and in another. r²SCAN+rVV10 relaxed the lowest few at each charge in the main cell of 108 sites at Γ, and HSE06, which has no dispersion here, relaxed the lowest few of those, and each charge's shape at the next. r²SCAN+rVV10 also tried HSE06's lowest. rev-vdW-DF2 relaxed only r²SCAN+rVV10's lowest, or failing that HSE06's. Each of these three functionals has its own lattice, which is held. Forces were brought under 0.025 eV/Å. The charges from −2 to +2 were tried. The screened hybrid is a single point on HSE06's structure. It is r²SCAN with a share of exact exchange that follows the sheet's calculated screening, from 5% at short range to 100% at long range. Spin–orbit coupling is only in the values that name it, which are single points with any moment along the normal. Each listed charge's lowest state in the main cell was tested by our DFT code's search for lower electronic states. A charged cell is corrected to a lone defect by our own form of the dielectric-slab correction (after Komsa and others, Phys. Rev. X 4, 031044), with r²SCAN+rVV10's static polarisabilities and the far atoms' potentials.", "lab_check_and_known_error": "This kind missed its lab check for levels, sites and ionisation energies, and passed it for the type of doping. The levels were measured by tunnelling in Mo and W dichalcogenides on substrates, while these sheets are free, and are themselves uncertain by 0.1 to 0.35 eV. With spin–orbit shifts added, HSE06's one-electron levels missed 21 measured depths by 0.30 eV on average (14% of the gap, against a mark of 10%), mostly by being shallower, and ordered 87% of clearly different pairs rightly. Its charge transition levels missed 12 by 0.29 eV (15%), the screened hybrid's by 0.27 (14%), and both ordered only 55% rightly. HSE06 had the measured type of doping in 24 of 26 cases, and the site, shape or spin in 10 of 14, some of them measured on thicker crystals, and two hosts' ionisation energies missed by 3% on average. Before doubtful measurements were set aside those were 25 of 29, 10 of 15 and, for three hosts, 6%. No formation energy was checked against a measurement. In r²SCAN+rVV10, and mostly in Mo and W dichalcogenides, a cell about twice as large moved formation energies and levels by 0.02 eV on average (under 1% of the mean energy or gap), though a shallow carrier's can move by 0.2. In that functional VASP repeated 49 formation energies to 0.02 eV on average (0.7% of their mean size), and 99 levels to under 0.01 eV (0.3% of the gap). In 59 cases from across this kind, a search with three times the starts found an HSE06 state that was over 0.1 eV lower (4% of a typical gap) at 10 of 195 charges, by up to 0.85 eV, though at none in a Mo or W dichalcogenide.", "definitions": "A defect counts as named while its guests stay near their sites and no other atom leaves its own by most of a bond. Other defects of the same atoms, such as swaps, weren't searched in full. Charge transition levels are thermodynamic, between the lowest shapes and spins found at each charge, and include the weakly screened energy of charging a sheet in vacuum. Of the band gaps, only the screened hybrid's and G₀W₀'s have that energy too, so a level just beyond another method's edge (a negative depth) can be inside a free sheet's gap. The screened hybrid's depths can be a few tenths of an eV too large, as its gap is mostly wider than G₀W₀'s and lacks spin–orbit coupling. A substrate or a dielectric would narrow the gap, and make donors and acceptors shallower. A carrier spreads over the cell if its mean weight on the outer half of the atoms is over 60% of that on all. A charge that is only such a carrier isn't counted, and a method that doesn't hold a charge has no value for its levels. A defect that is positive at mid-gap acts as a donor, and one that is negative as an acceptor, while a neutral one may still be a deep trap. There two charges are given where a level lies within 0.1 eV, and a neutral defect's spread carrier counts as given up. The screening length is 2π times the in-plane polarisability. One-electron levels are Kohn–Sham eigenvalues above that method's valence band, aligned by the far atoms with no charge correction. They're among the ten bands on either side of the last filled one, less those that spread over the cell. Without spin or spin–orbit coupling each holds two electrons. HSE06's solid reservoirs have r²SCAN+rVV10's cells, which are scaled to its own minimum unless they hold layers, chains or molecules. In a limit that is rich in one of the host's elements, the monolayer sets the other's, and no further compound is considered. A method in which the monolayer is unstable against its elements has no such limits. Heights count from the bent sheet, and nearest atoms are in Å from the defect's middle, with z along the normal. Moments are Hirshfeld's. A small v is a vacancy.", "notes": ["NO_Te(+1) is counted, in r²SCAN+rVV10 and the runs that start from it, with another shape. There: One N lies in the sheet's middle plane, in a hollow, with 3 Mo at 2.06 Å. One O lies 0.92 Å inwards and 0.13 Å sideways from a site of Te, with 3 Mo at 2.02 and 2.11 (×2) Å.", "NO_Te(0) is counted, in r²SCAN+rVV10 and the runs that start from it, with another shape. There: One N lies in the sheet's middle plane, in a hollow, with 3 Mo at 2.03 (×2) and 2.06 Å. One O lies 0.92 Å inwards and 0.14 Å sideways from a site of Te, with 3 Mo at 2.01 and 2.12 (×2) Å.", "NO_Te(-1) is counted, in r²SCAN+rVV10 and the runs that start from it, with another shape. There: One N lies 1.00 Å inwards and 0.12 Å sideways from a site of Te, with 3 Mo at 1.97 and 2.02 (×2) Å. One O lies in the sheet's middle plane, in a hollow, with 3 Mo at 2.00 (×2) and 2.05 Å. Of the host's atoms, these have drawn together: Mo–Mo from 3.54 to 3.17 Å (×2) and Mo–Mo from 3.54 to 3.18 Å.", "NO_Te(-1) has opposed moments in HSE06, which favours them, so it may be a broken-symmetry stand-in for the true spin state. Its largest moment is 0.7 μB there, and 0.0 in r²SCAN+rVV10.", "In r²SCAN+rVV10 the level to the charge +2 lies well inside the valence band, and isn't listed.", "In HSE06 the level to the charge -2 lies well inside the conduction band, and isn't listed.", "In HSE06 the charge +1 is stable over less than 0.15 eV, which is within the method's error."], "host_values": {"lattice_constants_Å": {"HSE06": [3.512], "r²SCAN+rVV10": [3.54], "rev-vdW-DF2": [3.538]}, "bonds_in_HSE06_Å": {"Mo–Te": [2.7]}, "band_gap_eV": {"HSE06": 1.57, "screened hybrid": 1.9, "r²SCAN+rVV10": 1.17, "rev-vdW-DF2": 1.11, "r²SCAN+rVV10 with spin–orbit coupling": 1.04, "G₀W₀ from r²SCAN, on HSE06's structure": 1.67}, "valence_band_from_the_vacuum_eV": {"HSE06": -5.22, "screened hybrid": -5.4, "r²SCAN+rVV10": -5.08, "rev-vdW-DF2": -5.08, "r²SCAN+rVV10 with spin–orbit coupling": -4.95}, "static_screening_length_in_r²SCAN+rVV10_Å": 67.6, "carriers_trapped_by_the_perfect_sheet": {"about": "In the same cells and methods, the sheet with no defect was searched for a pair of holes or of electrons that traps itself, from joined atoms and broken bonds, and in HSE06 for a single carrier, from a few distortions. A positive depth means that they are lower trapped than in the band, and a negative one that the state is metastable. No barrier to trapping was calculated, and none of this was checked against a measurement.", "states": [{"carriers": "an electron", "structure_in_HSE06": "No bond is made or broken. The largest moment is 0.78 μB, on Mo.", "transition": "(0/-1)", "below_the_conduction_band_eV": {"HSE06": -0.06, "screened hybrid": 0.02}}, {"carriers": "two electrons", "structure_in_HSE06": "No bond is made or broken. The largest moment is 0.80 μB, on Mo.", "transition": "(0/-2)", "below_the_conduction_band_eV": {"HSE06": -0.33, "screened hybrid": -0.24}}]}, "formation_energy_eV_per_formula_unit": {"HSE06": -1.0, "r²SCAN+rVV10": -0.66, "rev-vdW-DF2": -0.53}}, "formation_energy_when_neutral_eV": {"caution": "Some of these results are doubtful; see the notes after them.", "from N₂ gas, O₂ gas and solid Te (P3_121)": {"HSE06": 0.84, "r²SCAN+rVV10": 0.12, "rev-vdW-DF2": -0.14}, "on the two limits": "They are lower bounds, since a guest's own compounds with the host's elements may form first, which can raise them by several eV.", "Mo-rich, with N from N₂ gas and O from O₂ gas": {"HSE06": 0.34, "r²SCAN+rVV10": -0.22, "rev-vdW-DF2": -0.4}, "Te-rich, with N from N₂ gas and O from O₂ gas": {"HSE06": 0.84, "r²SCAN+rVV10": 0.12, "rev-vdW-DF2": -0.14}, "notes_on_the_results": {"caution": ["At the charge 0, r²SCAN+rVV10 has another shape or spin than HSE06, and rev-vdW-DF2 starts from that. In that shape the group has parted."]}}, "charge_with_the_Fermi_level_at_mid_gap": {"HSE06": "0", "screened hybrid": "0", "r²SCAN+rVV10": "0", "rev-vdW-DF2": "0"}, "charges_stable_within_the_gap": {"HSE06": [1, 0, -1], "screened hybrid": [1, 0, -1]}, "charge_transition_levels": [{"transition": "(+1/0)", "caution": "Some of these results are doubtful; see the notes after them.", "from_the_vacuum_eV": {"HSE06": -5.1, "screened hybrid": -5.05, "r²SCAN+rVV10": -5.03, "rev-vdW-DF2": -4.96, "r²SCAN+rVV10 with spin–orbit coupling": -4.99}, "above_the_valence_band_eV": {"HSE06": 0.12, "screened hybrid": 0.35, "r²SCAN+rVV10": 0.05, "rev-vdW-DF2": 0.12, "r²SCAN+rVV10 with spin–orbit coupling": -0.04}, "below_the_conduction_band_eV": {"HSE06": 1.45, "screened hybrid": 1.55, "r²SCAN+rVV10": 1.12, "rev-vdW-DF2": 0.98, "r²SCAN+rVV10 with spin–orbit coupling": 1.08}, "notes_on_the_results": {"caution": ["At the charge +1, r²SCAN+rVV10 has another shape or spin than HSE06, and rev-vdW-DF2 starts from that. In that shape the group has parted. At the charge 0, r²SCAN+rVV10 has another shape or spin than HSE06, and rev-vdW-DF2 starts from that. In that shape the group has parted."]}}, {"transition": "(0/-1)", "caution": "Some of these results are doubtful; see the notes after them.", "from_the_vacuum_eV": {"HSE06": -4.27, "screened hybrid": -4.2, "r²SCAN+rVV10": -4.33, "rev-vdW-DF2": -4.37, "r²SCAN+rVV10 with spin–orbit coupling": -4.32}, "above_the_valence_band_eV": {"HSE06": 0.95, "screened hybrid": 1.2, "r²SCAN+rVV10": 0.75, "rev-vdW-DF2": 0.71, "r²SCAN+rVV10 with spin–orbit coupling": 0.63}, "below_the_conduction_band_eV": {"HSE06": 0.62, "screened hybrid": 0.71, "r²SCAN+rVV10": 0.43, "rev-vdW-DF2": 0.4, "r²SCAN+rVV10 with spin–orbit coupling": 0.41}, "notes_on_the_results": {"caution": ["At the charge 0, r²SCAN+rVV10 has another shape or spin than HSE06, and rev-vdW-DF2 starts from that. In that shape the group has parted. At the charge -1, r²SCAN+rVV10 has another shape or spin than HSE06, and rev-vdW-DF2 starts from that. In that shape the group has parted."]}}], "agreement_of_the_methods": "HSE06, r²SCAN+rVV10 and rev-vdW-DF2 disagree on the sign of the formation energy from the elements, and span 0.98 eV, or 117% of the largest. HSE06, screened hybrid, r²SCAN+rVV10 and rev-vdW-DF2 agree on its charge at mid-gap. From the vacuum, the 4 functionals' (+1/0) levels span 0.14 eV, or 9% of HSE06's gap. From the vacuum, the 4 functionals' (0/-1) levels span 0.17 eV, or 11% of HSE06's gap.", "states": [{"charge": 1, "method": "HSE06", "net_spin_μB": 0, "structure": "One N lies 0.94 Å inwards and 0.16 Å sideways from a site of Te, with 1 O at 1.32 Å and 3 Mo at 2.06 Å. One O lies 0.10 Å outwards and 0.64 Å sideways from a site of Te, with 1 N at 1.32 Å and 1 Mo at 2.12 Å.", "Bader_charges_e": ["N -0.64", "O -0.63"], "one_electron_levels_in_the_gap_eV": {"HSE06": ["0.78: empty, 60% on Mo, 32% on Te, 5% on O"], "r²SCAN+rVV10 with spin–orbit coupling": ["0.33 (×2): empty", "0.98 (×4): empty"]}, "charge_correction_eV": 0.63, "nearest_atoms": ["N 0.00 0.40 0.79", "O 0.00 -0.40 1.84", "Mo -1.65 1.22 -0.14", "Mo 1.65 1.22 -0.14", "Mo 0.00 -1.53 0.04", "Te 0.00 0.23 -2.09", "Te 1.77 -2.79 1.72", "Te -1.77 -2.79 1.72", "Te -3.40 0.27 1.74", "Te 3.40 0.27 1.74", "Te -1.71 3.21 1.70", "Te 1.71 3.21 1.70", "Mo 0.00 4.28 -0.09"], "next_states_found": [{"higher_by_eV": {"HSE06": 0.09}, "net_spin_μB": 0, "structure": "One N lies in the sheet's middle plane, in a hollow, with 3 Mo at 2.06 Å. One O lies 0.92 Å inwards and 0.12 Å sideways from a site of Te, with 3 Mo at 2.01 and 2.10 (×2) Å."}, {"higher_by_eV": {"HSE06": 0.25}, "net_spin_μB": 2, "structure": "One N lies 0.05 Å from the sheet's middle plane, in a hollow, with 3 Mo at 2.01 and 2.06 (×2) Å. One O lies 0.89 Å inwards and 0.14 Å sideways from a site of Te, with 3 Mo at 2.02 and 2.08 (×2) Å. Of the host's atoms, these have drawn together: Mo–Mo from 3.51 to 3.14 Å."}]}, {"charge": 0, "method": "HSE06", "net_spin_μB": 1, "structure": "One N lies 0.95 Å inwards and 0.24 Å sideways from a site of Te, with 1 O at 1.33 Å and 3 Mo at 2.00 and 2.06 (×2) Å. One O lies 0.12 Å outwards and 0.53 Å sideways from a site of Te, with 1 N at 1.33 Å and 1 Mo at 2.09 Å. Of the host's atoms, these have drawn together: Mo–Mo from 3.51 to 3.15 Å (×2).", "largest_moments_μB": ["Mo 0.51", "Mo 0.51", "Mo 0.15", "Mo -0.12", "Mo -0.12", "Te -0.05"], "Bader_charges_e": ["N -0.66", "O -0.65"], "one_electron_levels_in_the_gap_eV": {"HSE06": ["0.05: up, filled, 65% on Mo, 31% on Te", "1.40: up, empty, 76% on Mo, 24% on Te", "1.08: down, empty, 68% on Mo, 29% on Te"], "r²SCAN+rVV10 with spin–orbit coupling": ["0.18: filled", "0.95: empty"]}, "nearest_atoms": ["N 0.00 0.39 0.78", "O 0.00 -0.39 1.86", "Mo 0.00 -1.48 0.08", "Mo -1.65 1.18 -0.16", "Mo 1.65 1.18 -0.16", "Te 0.00 0.19 -2.10", "Te 1.71 -2.91 1.71", "Te -1.71 -2.91 1.71", "Te 3.36 0.20 1.73", "Te -3.36 0.20 1.73", "Te -1.71 3.15 1.69", "Te 1.71 3.15 1.69", "Mo 0.00 4.22 -0.10"], "next_states_found": [{"higher_by_eV": {"HSE06": 0.19}, "net_spin_μB": 1, "structure": "One N lies in the sheet's middle plane, in a hollow, with 3 Mo at 2.03 (×2) and 2.06 Å. One O lies 0.92 Å inwards and 0.13 Å sideways from a site of Te, with 3 Mo at 2.00 and 2.11 (×2) Å."}, {"higher_by_eV": {"HSE06": 0.39}, "net_spin_μB": 1, "structure": "One N lies 1.05 Å inwards and 0.13 Å sideways from a site of Te, with 3 Mo at 1.96, 2.01 and 2.03 Å. One O lies in the sheet's middle plane, in a hollow, with 3 Mo at 2.00 (×2) and 2.05 Å."}]}, {"charge": -1, "method": "HSE06", "net_spin_μB": 0, "structure": "One N lies 0.95 Å inwards and 0.27 Å sideways from a site of Te, with 1 O at 1.33 Å and 3 Mo at 1.98 and 2.06 (×2) Å. One O lies 0.13 Å outwards and 0.49 Å sideways from a site of Te, with 1 N at 1.33 Å and 1 Mo at 2.09 Å. Of the host's atoms, these have drawn together: Mo–Mo from 3.51 to 3.13 Å (×2).", "largest_moments_μB": ["Mo -0.73", "Mo 0.73", "Mo 0.07", "Mo -0.07", "Mo 0.06", "Mo -0.06"], "Bader_charges_e": ["N -0.67", "O -0.66"], "one_electron_levels_in_the_gap_eV": {"HSE06": ["0.29: up, filled, 66% on Mo, 32% on Te", "0.29: down, filled, 66% on Mo, 32% on Te"], "r²SCAN+rVV10 with spin–orbit coupling": ["0.03 (×2): filled", "0.24 (×2): filled"]}, "charge_correction_eV": 0.66, "nearest_atoms": ["N 0.00 0.38 0.78", "O 0.00 -0.38 1.87", "Mo 0.00 -1.48 0.09", "Mo -1.65 1.17 -0.17", "Mo 1.65 1.17 -0.17", "Te 0.00 0.17 -2.09", "Te -1.69 -2.95 1.70", "Te 1.69 -2.95 1.70", "Te -1.71 3.13 1.69", "Te 3.36 0.16 1.73", "Te 1.71 3.13 1.69", "Te -3.36 0.16 1.73", "Mo 0.00 4.19 -0.10"], "next_states_found": [{"higher_by_eV": {"HSE06": 0.27}, "net_spin_μB": 0, "structure": "One N lies 1.01 Å inwards and 0.11 Å sideways from a site of Te, with 3 Mo at 1.96 and 2.01 (×2) Å. One O lies in the sheet's middle plane, in a hollow, with 3 Mo at 1.99 (×2) and 2.04 Å. Of the host's atoms, these have drawn together: Mo–Mo from 3.51 to 3.14 Å and Mo–Mo from 3.51 to 3.15 Å."}, {"higher_by_eV": {"HSE06": 0.7}, "net_spin_μB": 0, "structure": "One N lies 0.15 Å from the sheet's middle plane, in a hollow, with 3 Mo at 1.97 (×2) and 2.06 Å. One O lies 0.95 Å inwards and 0.20 Å sideways from a site of Te, with 3 Mo at 1.99 and 2.09 (×2) Å."}]}], "lowest_neutral_shapes_of_the_search": [{"method": "r²SCAN+rVV10, roughly, in the small cell", "above_the_lowest_eV": 0.0, "net_spin_μB": 1, "structure": "One N lies 0.94 Å inwards and 0.25 Å sideways from a site of Te, with 1 O at 1.34 Å and 3 Mo at 2.02 and 2.07 (×2) Å. One O lies 0.14 Å outwards and 0.54 Å sideways from a site of Te, with 1 N at 1.34 Å and 1 Mo at 2.11 Å. Of the host's atoms, these have drawn together: Mo–Mo from 3.54 to 3.17 Å (×2)."}, {"method": "r²SCAN+rVV10, roughly, in the small cell", "above_the_lowest_eV": 0.02, "net_spin_μB": 1, "structure": "One N lies in the sheet's middle plane, in a hollow, with 3 Mo at 2.04 (×2) and 2.06 Å. One O lies 0.89 Å inwards and 0.14 Å sideways from a site of Te, with 3 Mo at 2.02 and 2.12 (×2) Å."}, {"method": "r²SCAN+rVV10, roughly, in the small cell", "above_the_lowest_eV": 0.03, "net_spin_μB": 1, "structure": "One N lies 1.00 Å inwards and 0.15 Å sideways from a site of Te, with 3 Mo at 1.99, 2.01 and 2.03 Å. One O lies 0.08 Å from the sheet's middle plane, in a hollow, with 3 Mo at 2.01 (×2) and 2.06 Å."}, {"method": "r²SCAN+rVV10, roughly, in the small cell", "above_the_lowest_eV": 0.32, "net_spin_μB": 1, "structure": "One N lies 0.81 Å inwards and 0.10 Å sideways from a site of Te, with 1 O at 1.28 Å and 3 Mo at 2.12 (×2) and 2.19 Å. One O lies 0.44 Å outwards and 0.18 Å sideways from a site of Te, with 1 N at 1.28 Å."}], "run_times": ["r²SCAN+rVV10 single point in our DFT code (36 atoms): 14 s on 4 vCPUs (AMD EPYC).", "r²SCAN+rVV10 rough relaxations of the search, up to eight in turn, in our DFT code, 17 runs (37 atoms): 50 to 4,560 s each on 4 vCPUs (AMD EPYC, Intel Xeon).", "relaxations with a learned potential, and not DFT (37 atoms): 11 s on one shared H100.", "relaxations with the learned potential PET-MAD, and not DFT (37 atoms): 169 s on 16 vCPUs (AMD EPYC).", "r²SCAN+rVV10 single point in our DFT code, 6 runs (108 to 109 atoms): 46 to 413 s each on 16 vCPUs (AMD EPYC, Intel Xeon).", "r²SCAN+rVV10 relaxation in our DFT code, 17 runs (109 atoms): 89 to 869 s each on 16 vCPUs (AMD EPYC, Intel Xeon).", "HSE06 single point in our DFT code (108 atoms): 408 s on 16 vCPUs (AMD EPYC).", "HSE06 relaxation in our DFT code, 8 runs (109 atoms): 309 to 12,284 s each on 16 vCPUs (AMD EPYC, Intel Xeon).", "HSE06 relaxation in our DFT code, 4 runs (109 atoms): 17 to 25 s each on one H200.", "HSE06 relaxation in our DFT code, 4 runs (109 atoms): 25 to 85 s each on one H100.", "HSE06 search for a lower electronic state in our DFT code, 3 runs (109 atoms): 72 to 172 s each on one H200.", "HSE06 search for a lower electronic state in our DFT code, 2 runs (109 atoms): 107 to 117 s each on one H100.", "r²SCAN+rVV10 search for a lower electronic state in our DFT code, 4 runs (109 atoms): 349 to 1,373 s each on 16 vCPUs (AMD EPYC, Intel Xeon).", "screened hybrid single point in our DFT code (108 atoms): 43 s on one H200.", "screened hybrid single point with a search for a lower electronic state in our DFT code, 3 runs (109 atoms): 61 to 178 s each on one H200.", "rev-vdW-DF2 single point in our DFT code (108 atoms): 52 s on 16 vCPUs (AMD EPYC).", "rev-vdW-DF2 relaxation with a search for a lower electronic state in our DFT code, 4 runs (109 atoms): 101 to 1,314 s each on 16 vCPUs (AMD EPYC, Intel Xeon).", "r²SCAN+rVV10 spin–orbit single point in our DFT code (108 atoms): 17 s on one H100.", "r²SCAN+rVV10 spin–orbit single point with a search for a lower electronic state in our DFT code, 3 runs (109 atoms): 24 to 46 s each on one H200.", "screened hybrid single point with a search for a lower electronic state in our DFT code (109 atoms): 229 s on one H100.", "r²SCAN+rVV10 spin–orbit single point with a search for a lower electronic state in our DFT code (109 atoms): 103 s on one H100."]}